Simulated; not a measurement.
{"formula": "Pb2B2O5", "space_group": "P1", "property": "point defect", "of": {"defect": "Ni on Pb's site", "site": ["Pb", "1a", 0.7514, 0.4872, 0.1711]}, "method": {"name": "HSE06 supercell at one k-point, with the atoms held where r²SCAN left them after a search in PBEsol, and corrected for its size", "program": "VASP 6.6.1, with our DFT code for the band gap and the permittivities, and pydefect 0.10.1 for the correction", "known_error": "Twelve levels of V to Ni in five semiconductors, none an oxide or halide, lay 0.2 eV too near the valence band on average and up to 0.75."}, "notes": ["An electron that might trap itself beside it wasn't sought. Only the nearest neighbours are listed, so longer bonds may be left out.", "The remaining notes are on the crystal's structure and ground state.", "The gap in r²SCAN is typically 20 to 30% too narrow, by our tests.", "With spin–orbit coupling a gap in r²SCAN is usually too narrow, so it needn't be nearer the real one than the gap without."], "caution": "Some of these results are doubtful; see the notes after them.", "structure": {"cell": {"a": 6.999, "b": 7.243, "c": 7.843, "alpha": 76.39, "beta": 76.63, "gamma": 73.66}, "sites": [["Pb", "1a", 0, 0, 0], ["Pb", "1a", 0.0168, 0.0841, 0.4871], ["Pb", "1a", 0.1926, 0.5564, 0.328], ["Pb", "1a", 0.566, 0.9541, 0.8559], ["Pb", "1a", 0.6642, 0.4707, 0.6621], ["Pb", "1a", 0.7514, 0.4872, 0.1711], ["B", "1a", 0.0431, 0.6396, 0.7983], ["B", "1a", 0.1895, 0.3099, 0.6991], ["B", "1a", 0.2023, 0.3453, 0.0069], ["B", "1a", 0.4906, 0.8596, 0.3942], ["B", "1a", 0.5234, 0.1634, 0.1583], ["B", "1a", 0.53, 0.1572, 0.4825], ["O", "1a", 0.0334, 0.2586, 0.0983], ["O", "1a", 0.0455, 0.1889, 0.7305], ["O", "1a", 0.0782, 0.5215, 0.6735], ["O", "1a", 0.117, 0.562, 0.9557], ["O", "1a", 0.305, 0.266, 0.8427], ["O", "1a", 0.3255, 0.2877, 0.5236], ["O", "1a", 0.3445, 0.3235, 0.1262], ["O", "1a", 0.4699, 0.9702, 0.2272], ["O", "1a", 0.4866, 0.6675, 0.4335], ["O", "1a", 0.5153, 0.9504, 0.5223], ["O", "1a", 0.614, 0.2102, 0.2933], ["O", "1a", 0.6627, 0.1712, 0.5965], ["O", "1a", 0.6709, 0.1463, 0.9938], ["O", "1a", 0.9023, 0.4318, 0.407], ["O", "1a", 0.9314, 0.8271, 0.7695]], "relaxed_in": "r²SCAN", "starting_structure": "a calculated one from the Materials Project"}, "values": {"host_band_gap_eV": 3.76, "stable_charges": [2, 0, -1], "further_charges_may_be_stable": true, "transition_levels": [{"charges": "+2/0", "above_valence_band_eV": 0.12, "below_conduction_band_eV": 3.64}, {"charges": "0/-1", "above_valence_band_eV": 3.24, "below_conduction_band_eV": 0.53}]}, "ground_state": {"method": "r²SCAN", "program": "our DFT code", "energy_above_hull_meV_per_atom": 0, "magnetic_order": "none"}, "notes_on_the_results": {"notes": ["Charges from +4 to −2 were calculated, in a supercell of 108 atoms whose images lie 11.7 Å apart. There, at one mean-value k-point, away from Γ, VASP relaxed 39 defect structures with PBEsol, and then, with r²SCAN, the best at each charge that the defect held. A relaxation stops, often at its first step in the second functional, once it is predicted to gain under 4 meV more in the first or 8 meV in the second, and that gain is counted. One that runs out of steps may have up to 50 meV left. The size correction (after Kumagai and Oba) uses a static permittivity of 10.8 to 16.0 by axis. Of three sites it is on the one that is lowest at a charge of 0, by 0.33 and 0.36 eV in PBEsol. Its other charges were started only there, and on another site its levels may differ. Of the six sites that Pb has, only three were calculated.", "VASP then ran HSE06 on seven of the defect's structures and on the perfect cell, with the atoms held. Those are the states that were stable in r²SCAN or might become so, with any other spin that lay lowest in PBEsol but that neither of the two could hold, and the hybrid hasn't tested any other charge. The valence-band top is the perfect cell's highest level, moved by r²SCAN's step from its k-point to the true top, and the gap of 3.8 eV is HSE06's by our DFT code. These values leave out spin–orbit coupling, which narrows the ground state's gap by 0.14 eV.", "A charge of +3 isn't counted, since its last carriers may belong to the host, and stay near the defect only in so small a cell. But it may be a real state of the defect.", "As the Fermi level rises through the gap, the defect's charge seems to go from +3 to +2, then 0, then −1. (+3/+2) isn't settled, and came out 0.12 eV above the valence-band top and 3.64 eV below the conduction-band bottom. (+2/0) lies 0.12 eV above the valence-band top and 3.64 eV below the conduction-band bottom. It takes more than one electron at once, but there the charge +1 lies 0.05 eV higher, so near that a negative U isn't shown. (0/−1) lies 3.24 eV above the valence-band top and 0.53 eV below the conduction-band bottom.", "Counting from the valence-band top, the study from r²SCAN's energies, in the same gap, has (+1/0) at 0.63 eV; (0/−1) at 3.01 eV.", "At a charge of 0, with two unpaired electrons and 89% of the atoms' spin on one Ni, it has 4 O at 1.91 to 2.10 Å, where Pb had 3 O at 2.24 to 2.37 Å, and lies 0.6 Å off the site. At a charge of −1, with one unpaired electron and 91% of the atoms' spin on one Ni, it has 3 O at 1.90 to 2.01 Å, where Pb had 3 O at 2.24 to 2.37 Å (of which 1 O is now 2.72 Å away), and lies 0.6 Å off the site, and 3 O atoms have moved 0.6 to 0.8 Å off their sites. At a charge of +2, with two unpaired electrons and 49% of the atoms' spin on one Ni, it has 4 O at 1.77 to 2.02 Å, where Pb had 3 O at 2.24 to 2.37 Å, and lies 0.7 Å off the site. At a charge of +3, with three unpaired electrons and 36% of the atoms' spin on one Ni, it has 4 O at 1.78 to 2.02 Å, where Pb had 3 O at 2.24 to 2.37 Å, and lies 0.7 Å off the site.", "At a charge of +4 at least one starting structure didn't settle, or rearranged the whole cell, and is left out. Where Ni has a partly filled d or f shell, its levels are less sure, since its structures and spins come from semilocal functionals, and a hybrid too can misplace such a shell. That near the valence-band top, and at so high a charge, (+3/+2) and (+2/0) may not lie in the gap at all, given the error of the correction for the cell's size.", "In r²SCAN another spin lay about as low at a charge of +1. The hybrid may not have been run with that spin, so such a charge may be more stable than it seems here.", "In the study in r²SCAN, the last hole at a charge of +2 is bound hardly more deeply, if at all, than one that traps itself in the perfect crystal, which gains 0.64 eV with its self-interaction avoided. So it may belong or pass to the host, and that charge may not be stable. In such a compound of Pb, HSE06's gap may be too wide as well as too narrow, and the levels' depths err with it."]}, "run_times": {"this_property": ["Our DFT code, r²SCAN single point (27 atoms, 36 k-points): 12 s on 16 vCPUs (AMD EPYC).", "Our DFT code, HSE06 single point with band energies (27 atoms, 18 k-points, bands at 4 k-points): 3.3 min on 16 vCPUs (AMD EPYC).", "Our DFT code, r²SCAN single point with band energies (27 atoms, 60 k-points, bands at 4 k-points): 17 s on 16 vCPUs (AMD EPYC).", "Our DFT code, r²SCAN DFPT Γ-point phonons, permittivity and Born charges with their ground state (27 atoms, 36 k-points, further k-points of its own for the field's response): 1.8 min on 16 vCPUs (AMD EPYC).", "pydefect, finite-size charge corrections, 46 runs: 2 to 5 s each on 4 vCPUs, summing to 2.1 min.", "Its runs, timed or not, include those on the perfect crystal, and the semilocal search for the defect's structures."]}}